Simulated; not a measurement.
{"formula": "MoSeS", "space_group": "P-3m1", "property": "point defect", "of": {"defect": "interstitial S"}, "method": {"name": "HSE06 supercell at one k-point, with the atoms held where r²SCAN+rVV10 left them after a search in PBEsol, and corrected for its size", "program": "VASP 6.6.1, with our DFT code for the band gap and the permittivities, and pydefect 0.10.1 for the correction", "known_error": "This sort of defect wasn't checked systematically, but donors' levels deeper than 0.1 eV were 0.3 eV from measured ones on average, and anion vacancies' 0.5 eV."}, "notes": ["Charges from 0 to −2 were calculated, in a supercell of 54 atoms whose images lie 9.7 Å apart. There, at one mean-value k-point, away from Γ, VASP relaxed nine defect structures with PBEsol, and then, with r²SCAN+rVV10, the best at each charge that the defect held. A relaxation stops, often at its first step in the second functional, once it is predicted to gain under 4 meV more in the first or 8 meV in the second, and that gain is counted. One that runs out of steps may have up to 50 meV left. The size correction (after Kumagai and Oba) uses a static permittivity of 6.1 to 15.8 by axis.", "Only its likeliest places were calculated, so a lower one may have been missed. Only the nearest neighbours are listed, so longer bonds may be left out."], "caution": "The crystal's structure or ground state is in some doubt; see the notes after the results.", "values": {"host_band_gap_eV": 1.29, "stable_charges": [0], "further_charges_may_be_stable": true, "transition_levels": []}, "structure": {"cell": {"a": 3.241, "c": 12.871}, "sites": [["Mo", "2c", 0, 0, 0.2375], ["Se", "2d", "1/3", "2/3", 0.3688], ["S", "2d", "1/3", "2/3", 0.1193]], "relaxed_in": "r²SCAN+rVV10", "starting_structure": "a calculated one from the Materials Project"}, "ground_state": {"method": "r²SCAN+rVV10", "program": "our DFT code", "energy_above_hull_meV_per_atom": 16, "magnetic_order": "none"}, "notes_on_the_results": {"notes": ["VASP then ran HSE06 on two of the defect's structures and on the perfect cell, with the atoms held. Those are the states that were stable in r²SCAN or might become so, and the hybrid hasn't tested any other charge. The valence-band top is the perfect cell's highest level, moved by r²SCAN's step from its k-point to the true top, and the gap of 1.3 eV is HSE06's by our DFT code.", "The defect is neutral at every Fermi level, with no level found in the gap. No positive state was found to be stable in the gap. No negative state was found to be stable in the gap (though the crossing (0/−2) lies only 0.19 eV inside the conduction band).", "Counting from the valence-band top, the study from r²SCAN+rVV10's energies, in the same gap, has no level in the gap.", "At a charge of 0, it has 1 Se at 2.03 Å.", "At a charge of 0 and −1 at least one starting structure didn't settle, or rearranged the whole cell, and is left out. No run was made at a positive charge, since the search stops where PBEsol shows no level of the defect's own for more holes, so such a state isn't ruled out. Not every starting structure settled in the search for a distortion that traps a hole at a charge of −2, so a lower state at a charge of −1 may have been missed.", "The remaining notes are on the crystal's structure and ground state.", "At its size, the gap in r²SCAN+rVV10 is typically 20 to 40% too narrow, by our tests, and can be under half the real one."]}, "run_times": {"this_property": ["Our DFT code, r²SCAN single point, 2 runs (6 atoms): 4 s (98 k-points) and 16 s (432 k-points) on 4 vCPUs.", "Our DFT code, r²SCAN single point with band energies, 4 runs (6 atoms, 225 k-points): from 3 s (bands at 21 k-points) to 8 s (bands at 31 k-points) on 4 vCPUs, summing to 25 s.", "Our DFT code, HSE06 single point with band energies (6 atoms, 225 k-points, bands at 3 k-points): 1.7 min on 16 vCPUs (Intel Xeon).", "Our DFT code, HSE06 single point (6 atoms, 225 k-points): 18 s on 16 vCPUs (AMD EPYC).", "Our DFT code, r²SCAN DFPT Γ-point phonons, permittivity and Born charges with their ground state (6 atoms, 225 k-points, further k-points of its own for the field's response): 49 s on 4 vCPUs (Intel Xeon 6975P-C).", "pydefect, finite-size charge corrections, 7 runs: 2 to 4 s each on 4 vCPUs, summing to 16 s.", "Its runs, timed or not, include those on the perfect crystal, and the semilocal search for the defect's structures."]}}